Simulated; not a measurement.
{"formula": "RhH2F6", "space_group": "C2/c", "property": "Bader charges", "method": {"name": "r²SCAN+rVV10, with Bader's analysis of the density", "program": "our DFT code", "known_error": "In our tests on over 100 crystals, our DFT code's and VASP's mean charges of an element differed by 0.01 e in the median, and by about 0.3 e at most, in perchlorates, where our DFT code's match a calculation with all the electrons."}, "notes": ["Sites are numbered by element in the order of the structure's list, and are given only where an element's atoms differ by 0.05 e or more.", "A Bader charge is not an oxidation state: in a salt it's usually smaller, and in an alloy it also counts how the atoms share the space.", "Our own script averages the atoms' charges, and gives any maximum of the density on a bond between two like atoms of a non-metal or metalloid to those atoms.", "The remaining notes are on the crystal's structure and ground state.", "Without a U, the gap in r²SCAN+rVV10 of a compound with moments on an open d shell can be several times too narrow.", "r²SCAN+rVV10 can choose the wrong magnetic order, or give one to a crystal that really has none."], "caution": "The crystal's structure or ground state is in some doubt; see the notes after the results.", "structure": {"cell": {"a": 9.557, "b": 8.408, "c": 5.04, "beta": 97.51}, "sites": [["Rh", "4e", 0, 0.0965, 0.25], ["H", "8f", 0.1336, 0.4762, 0.803], ["F", "8f", 0.1081, 0.081, 0.6112], ["F", "8f", 0.1178, 0.2421, 0.1254], ["F", "8f", 0.1365, 0.4354, 0.6296]], "relaxed_in": "r²SCAN+rVV10", "starting_structure": "a calculated one from the Alexandria database"}, "values": {"mean_charges_e": {"Rh": 1.97, "H": 0.76, "F": -0.58}, "charges_of_unlike_sites_e": {"F1": -0.53, "F2": -0.46, "F3": -0.75}, "mean_basin_volumes_Å3": {"Rh": 10.6, "H": 1.2, "F": 14.5}}, "ground_state": {"method": "r²SCAN+rVV10", "program": "our DFT code", "energy_above_hull_meV_per_atom": 51, "magnetic_order": "ferromagnetic", "kind_of_order_is_decided_in_this_method": false}, "notes_on_the_results": {"notes": ["The remaining notes are on the crystal's structure and ground state.", "The magnetic order is undecided, since the lowest states are too close to rank with confidence.", "The ground state leaves out spin–orbit coupling, which is strong on Rh, and can change or remove the moments, and with them the order and any gap."]}, "run_times": {"this_property": ["Our DFT code, r²SCAN+rVV10 single point with Bader charges (18 atoms, 192 k-points, spin-polarised): 53 s on 16 vCPUs (Intel Xeon)."]}}